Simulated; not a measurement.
{"formula": "KTl2InBr4", "space_group": "P2/m", "property": "refractive index and optical absorption", "method": {"name": "r²SCAN+rVV10 by independent particles, moved to HSE06's gap, without excitons, local fields, phonons or spin–orbit coupling", "program": "dft", "known_error": "In our tests on 54 crystals with direct gaps over 1.2 eV, it missed the refractive index measured below the gap by 3% on average, while Abbe numbers were about a quarter too high, and absorption near the edge was often only half the measured."}, "notes": ["If p, d or f levels of Tl form a band edge, spin–orbit coupling mixes them, which can shrink the spread between polarisations.", "The onsets share the error of HSE06's gap. In our tests on ten halides of Tl or Pb, HSE06 without spin–orbit coupling missed the measured gap by 0.3 eV on average, either way.", "In our tests on five halides of Tl or Pb, HSE06's gap with the coupling was 0.4 to 1.0 eV narrower than the measured one.", "Coordinates of k are in the reciprocal axes of the conventional cell.", "The remaining notes are on the crystal's structure and ground state.", "Without spin–orbit coupling, the gap in r²SCAN+rVV10 of a halide of Tl or Pb is typically about 10% too narrow.", "With spin–orbit coupling a gap in r²SCAN+rVV10 is usually too narrow, so it needn't be nearer the real one than the gap without."], "caution": "Some of these results are doubtful; see the notes after them.", "structure": {"cell": {"a": 8.051, "b": 4.635, "c": 8.071, "beta": 109.27}, "sites": [["K", "1a", 0, 0, 0], ["Tl", "1e", 0.5, 0.5, 0], ["Tl", "1g", 0.5, 0, 0.5], ["In", "1f", 0, 0.5, 0.5], ["Br", "2m", 0.2455, 0, 0.7512], ["Br", "2n", 0.2441, 0.5, 0.2459]], "relaxed_in": "r²SCAN+rVV10", "starting_structure": "a calculated one from the Alexandria database"}, "values": {"refractive_index_at_long_wavelengths": 2.12, "electronic_permittivity": 4.51, "refractive_index_at_589_nm": 2.28, "refractive_index_at_589_nm_by_polarisation": {"at 34° from a": 2.28, "along b": 2.28, "at 53° from c": 2.29}, "birefringence_at_long_wavelengths": 0.005, "birefringence_at_589_nm": 0.011, "abbe_number": null, "onset_of_direct_absorption_at_1_per_μm_eV": 2.41, "onset_above_band_gap_eV": 0.08, "onset_of_direct_absorption_at_10_per_μm_eV": 3.31, "direct_absorption_at_589_nm_per_μm": 0, "efficiency_of_an_ideal_solar_cell_0.5_μm_thick_by_direct_absorption_percent": 13.4}, "ground_state": {"method": "r²SCAN+rVV10", "program": "dft", "energy_above_hull_meV_per_atom": 36, "magnetic_order": "none"}, "notes_on_the_results": {"notes": ["Every transition is moved up by 0.41 eV, which makes the least direct gap 2.33 eV, as in HSE06. That is also its band gap.", "The transition across r²SCAN+rVV10's least direct gap, at the zone-boundary point k = (0.5, 0.5, −0.5), is allowed: its Kane energy 2|p|²/m is 1.48 eV, as a mean over polarisations.", "Some polarisation reaches 1 per μm at 2.36 eV, and at 2.67 eV all of them do, a spread of 0.31 eV. The first polarisation lies along b and the last at 34° from c, 90° apart.", "Up to 9 eV, the mean ε₂, smoothed by 0.1 eV, has peaks of 2.8 at 3.9 eV, 7.7 at 5.6 eV and 5.8 at 6.4 eV.", "The mean index rises by 0.1650 from 656 to 486 nm, for an Abbe number of 7.8, which doesn't count, since the crystal absorbs at or near those wavelengths.", "Sunlight (AM1.5G) offers 8.5 mA/cm² above the band gap of 2.33 eV, of which a film 500 nm thick on a mirror, with no reflection at its front, absorbs 7.2. With only the radiative loss of a perfect absorber with that gap, a film's efficiency would be 13.4%.", "Spin–orbit coupling, which is left out, narrows the least direct gap by 0.16 eV, and may move the onsets by as much."]}, "run_times": {"this_property": ["HSE06 single point with band energies (8 atoms, 45 k-points, bands at 3 k-points): 10 s on 16 vCPUs (AMD EPYC).", "r²SCAN+rVV10 single point with independent-particle optics (8 atoms, 54 k-points, 87 bands, k·p interpolation between the k-points): 63 s on 4 vCPUs (Intel Xeon).", "r²SCAN+rVV10 single point with independent-particle optics (8 atoms, 54 k-points, 1 k-point for the optics, 17 empty bands): 35 s on 4 vCPUs (Intel Xeon).", "Together these used 9.2 vCPU-minutes."]}}